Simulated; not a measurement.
{"formula": "Cs2K5O2Cl3", "space_group": "I4/mmm", "property": "relaxed structure and formation energy", "method": {"name": "r²SCAN+rVV10", "program": "dft"}, "notes": ["A learned potential took the relaxation's first steps, and DFT finished it. No distortion of lower symmetry was looked for, except any that an order of spins or orbitals brings, so the crystal may be unstable against one.", "The hull is built from a list of measured and predicted phases of these elements, in the same method. Most of those were relaxed by a learned potential and then loosely by DFT, which in a few left the potential's cell as it was.", "A label such as K1 counts that element's sites, in the structure's order.", "The formation energy is relative to bcc Cs, bcc K, O₂ molecules and Cl₂ molecules.", "Our list of phases has no other structure of this formula, so none was compared.", "The gap in r²SCAN+rVV10 is typically 20 to 30% too narrow, by our tests."], "structure": {"cell": {"a": 5.119, "c": 27.09}, "sites": [["Cs", "4e", 0, 0, 0.1941], ["K", "2a", 0, 0, 0], ["K", "8g", 0, 0.5, 0.0921], ["O", "4e", 0, 0, 0.0951], ["Cl", "2b", 0, 0, 0.5], ["Cl", "4e", 0, 0, 0.3299]], "relaxed_in": "r²SCAN+rVV10", "before_relaxation": {"source": "a calculated one from the Alexandria database", "space_group": "I4/mmm", "cell": {"a": 5.236, "c": 28.099}, "sites": [["Cs", "4e", 0, 0, 0.1921], ["K", "2a", 0, 0, 0], ["K", "8g", 0, 0.5, 0.0922], ["O", "4e", 0, 0, 0.0942], ["Cl", "2b", 0, 0, 0.5], ["Cl", "4e", 0, 0, 0.3277]]}}, "values": {"formation_energy_eV_per_atom": -1.751, "energy_above_hull_meV_per_atom": 18, "cohesive_energy_eV_per_atom": 3.07, "band_gap_eV": 1.55, "gap_is_direct": true, "least_direct_gap_eV": 1.55, "density_g_per_cm3": 2.81, "volume_Å3_per_atom": 29.57, "magnetic_order": "none", "dimensions_of_bonding": 3, "is_polar": false, "nearest_neighbours_Å": {"K–O": 2.56, "Cs–O": 2.68, "K–Cl": 3.32}, "neighbours": {"Cs": "1 O at 2.68 Å and 5 Cl at 3.68 Å [CsOCl₅ octahedron, uneven bonds, angles 80 to 100°]", "K1": "2 O at 2.58 Å (180° apart), 8 K at 3.57 Å and 4 Cl at 3.62 Å [KO₂Cl₄ octahedron, uneven bonds]", "K2": "2 O at 2.56 Å (176° apart), 4 Cl (2 at 3.32 and 2 at 3.57 Å) and 6 K (2 at 3.57 and 4 at 3.62 Å) [KO₂Cl₄ octahedron, uneven bonds, angles 84 to 101°]", "O": "5 K (4 at 2.56 and 1 at 2.58 Å) and 1 Cs at 2.68 Å", "Cl1": "12 K (8 at 3.57 and 4 at 3.62 Å)", "Cl2": "4 K at 3.32 Å and 5 Cs at 3.68 Å"}, "shortest_distances_of_other_pairs_Å": {"Cs–K": 3.77}, "lowest_mixture_of_other_formulas": [{"formula": "K2O", "space_group": "Fm-3m", "share_of_atoms": 0.5, "formation_energy_eV_per_atom": -1.214, "structure_is_from": "the Materials Project"}, {"formula": "CsCl", "space_group": "Pm-3m", "share_of_atoms": 0.333, "formation_energy_eV_per_atom": -2.341, "structure_is_from": "the Materials Project"}, {"formula": "KCl", "space_group": "Fm-3m", "share_of_atoms": 0.167, "formation_energy_eV_per_atom": -2.288, "structure_is_from": "the Materials Project"}], "energy_above_that_mixture_meV_per_atom": 18}, "notes_on_the_results": {"notes": ["The relaxed crystal is itself among the listed phases, one from Alexandria.", "No moments survive from a start with parallel spins.", "The band gap is direct, at Γ."], "on_the_method": {"known_error": "On compounds with a large volume per atom in our tests, it missed measured formation enthalpies by 0.06 eV per atom and volumes by 1.7% on average. Its competing phases and elements may have used any of our builds. Put on one zero, their energies agreed within 0.13 meV per atom in nine of ten, but about one magnetic run in fifty ended in another state."}}, "run_times": {"relaxation_and_ground_state": ["The learned potential PET-MAD, first guess at the structure, which DFT may not use (12 atoms): 11 s on 4 vCPUs (Intel Xeon).", "r²SCAN+rVV10 single point (12 atoms, 25 k-points, spin-polarised): 25 s on 4 vCPUs (Intel Xeon).", "r²SCAN+rVV10 relaxation (12 atoms, 25 k-points, 7 steps): 30 s on 4 vCPUs (Intel Xeon).", "r²SCAN+rVV10 relaxation (12 atoms, 100 k-points, 2 steps): 9 s on 16 vCPUs (Intel Xeon).", "r²SCAN+rVV10 single point with band energies, 2 runs (12 atoms, 25 k-points): 15 s (bands at 3 k-points) and 21 s (bands at 31 k-points) on 4 vCPUs (Intel Xeon).", "Together these used 9.2 vCPU-minutes."]}}